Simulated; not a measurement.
{"formula": "ScRuIn", "space_group": "Cmcm", "property": "orbital make-up of the electronic states", "method": {"name": "r²SCAN, with Löwdin's projections of the states", "program": "our DFT code", "known_error": "In our tests on 61 crystals, our DFT code and VASP agreed within 0.05 eV on a centre and 1 point on a share nine times in ten, but another choice of orbitals often changes a share by 10 to 60% of itself, and typically moves a centre by 0.1 eV, or by 0.3 for an early metal's d and 0.7 for a metal's p."}, "notes": ["Our DFT code projects the states on free atoms' orbitals, made orthogonal by Löwdin's method, and our own script averages over energy, so counts and shares are approximate.", "A shell's centre is the mean energy of the middle 80% of its filled states, over all its element's atoms, and its marks are the means around their 10% and 90% points. Its count includes its share of the bonds, so a formally empty shell has one too.", "Energies are from the Fermi level, and states are counted down to −12 eV, or −17 for Sc 3d, In 5s and In 5p. A shell may have gaps between its marks, so its centre is a mean and needn't be a level. Weight in a distant band can pull a mark far out, and the centre too.", "Densities of states are of both spins, and are converged to about 5%, except beside narrow peaks and in dips. Those at the Fermi level are averaged over about 0.1 eV, so beside a steep edge they take in its tail.", "The rest of the states lies in shells that aren't named, such as most elements' outer s, or in no orbital, as between the atoms. Most metals' empty p shells aren't projected on, so their neighbours' counts and shares take in part of that weight.", "The d shell of Sc is wide enough to take in part of the neighbours' states, so its weight in the filled states and at the Fermi level can be too high.", "These states are calculated without spin–orbit coupling, which would split In 5p."], "structure": {"cell": {"a": 4.553, "b": 10.705, "c": 4.575}, "sites": [["Sc", "4c", 0, 0.1131, 0.25], ["Ru", "4c", 0, 0.7546, 0.25], ["In", "4c", 0, 0.3995, 0.25]], "relaxed_in": "r²SCAN", "starting_structure": "a calculated one from the Open Quantum Materials Database"}, "values": {"filled_shells": {"Sc 3d": {"electrons_per_atom": 1.8, "centre_eV": -2.24, "lower_mark_eV": -5.0, "upper_mark_eV": -0.6}, "Ru 4d": {"electrons_per_atom": 7.5, "centre_eV": -2.28, "lower_mark_eV": -3.9, "upper_mark_eV": -1.2}, "In 5s": {"electrons_per_atom": 1.1, "centre_eV": -6.51, "lower_mark_eV": -8.2, "upper_mark_eV": -2.3}, "In 5p": {"electrons_per_atom": 2.3, "centre_eV": -3.21, "lower_mark_eV": -6.0, "upper_mark_eV": -1.0}}, "states_at_the_fermi_level_per_eV_per_atom": 0.2, "mean_states_per_eV_per_atom_in_ranges_from_the_fermi_level": {"−1.5 to 0 eV": 0.58, "−0.3 to 0 eV": 0.1, "0 to 0.3 eV": 0.6, "0 to 1.5 eV": 0.75}, "shares_at_the_fermi_level_percent": {"Sc 3d": 41, "Ru 4d": 31, "In 5p": 17, "In 5s": 6, "the rest": 5}, "states_at_the_fermi_level_per_eV_per_atom_of_its_element": {"Sc 3d": 0.24, "Ru 4d": 0.18, "In 5s": 0.033, "In 5p": 0.1}}, "ground_state": {"method": "r²SCAN", "program": "our DFT code", "energy_above_hull_meV_per_atom": 20, "magnetic_order": "none"}, "notes_on_the_results": {"notes": ["Within 1.5 eV of the Fermi level the density of states, per eV and atom and averaged over about 0.1 eV, is highest (1.51) at the lower end of that range. Within 1.5 eV of the Fermi level it is lowest (0.093) at −0.15 eV.", "The remaining notes are on the crystal's structure and ground state.", "The crystal lies 20 meV per atom above another structure of this formula, one from Alexandria in space group I4mm."]}, "run_times": {"this_property": ["Our DFT code, r²SCAN single point with density of states (6 atoms, 648 k-points, 3,584-point k-mesh for the density of states): 19 s on 16 vCPUs (AMD EPYC)."]}}